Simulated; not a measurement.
{"formula": "FeVO3", "space_group": "P2_1/c", "property": "magnetic ground state among collinear orders", "method": {"name": "r²SCAN+U (U = 2.5 eV on Fe and 1 eV on V)", "program": "dft", "known_error": "On oxides and halides with a U in our tests, it told rightly whether a magnet has a net moment or is an antiferromagnet in 158 of 184, missed measured ordered moments by 0.3 μB on average, and gave an order to 10 of 11 that really have none. Its competing phases and elements may have used any of our builds. Put on one zero, their energies agreed within 0.13 meV per atom in nine of ten, but about one magnetic run in fifty ended in another state."}, "notes": ["The moments are spins alone, and a site's is that within a sphere whose radius is about 0.4 of its atom's shortest bond.", "A label such as O1 counts that element's sites, in the structure's order.", "In our tests on oxides, the gap in r²SCAN with a U missed measured ones by 0.5 eV on average, and was about as often too wide as too narrow."], "caution": "Some of these results are doubtful; see the notes after them.", "values": {"magnetic_order": "antiferromagnetic", "kind_of_order_is_decided_in_this_method": true, "net_moment_μB_per_formula_unit": 0.0, "site_moments_μB": {"Fe": [3.35, -3.35], "V": [0.77, -0.77], "O1": [0.05, -0.05]}, "list_of_orders": [{"order": "the ground state's order (spins opposed in half of the Fe–V pairs at 2.87 Å, none of the V–V pairs at 3.10 Å, none of the Fe–V pairs at 3.53 Å, all at 3.63 Å, all of the V–V pairs at 3.79 Å and all of the Fe–Fe pairs at 4.46 Å)", "energy_meV_per_magnetic_atom": -18.5}, {"order": "spins opposed in half of the Fe–V pairs at 2.87 Å, none of the V–V pairs at 3.10 Å, all of the Fe–V pairs at 3.53 Å, all at 3.63 Å, all of the V–V pairs at 3.79 Å and all of the Fe–Fe pairs at 4.46 Å", "energy_meV_per_magnetic_atom": -13.7}, {"order": "spins opposed in none of the Fe–V pairs at 2.87 Å, all of the V–V pairs at 3.10 Å, none of the Fe–V pairs at 3.53 Å, all at 3.63 Å, none of the V–V pairs at 3.79 Å and none of the Fe–Fe pairs at 4.46 Å", "energy_meV_per_magnetic_atom": -10.0}, {"order": "Fe opposed to V (spins opposed in all of the Fe–V pairs at 2.87 Å, none of the V–V pairs at 3.10 Å, all of the Fe–V pairs at 3.53 Å, all at 3.63 Å, none of the V–V pairs at 3.79 Å and none of the Fe–Fe pairs at 4.46 Å)", "energy_meV_per_magnetic_atom": -0.4}, {"order": "parallel spins", "energy_meV_per_magnetic_atom": 0}]}, "measured": ["Measured on FeVO3 (phase not stated): saturation moment per atom 0.03 μB (4.2 K, at 11 kG, weak net moment, vibrating coil magnetometer)."], "structure": {"cell": {"a": 6.057, "b": 5.113, "c": 6.966, "beta": 98.2}, "sites": [["Fe", "4e", 0.201, 0.2258, 0.2371], ["V", "4e", 0.3817, 0.7509, 0.4094], ["O", "4e", 0.1164, 0.6412, 0.8346], ["O", "4e", 0.2973, 0.0953, 0.9929], ["O", "4e", 0.438, 0.5682, 0.1626]], "relaxed_in": "r²SCAN+U (U = 2.5 eV on Fe and 1 eV on V)", "starting_structure": "a calculated one from the Open Quantum Materials Database"}, "ground_state": {"method": "r²SCAN+U", "program": "dft", "energy_above_hull_meV_per_atom": 34}, "notes_on_the_results": {"notes": ["By their coarse meshes of k-points, the list's energies can be several meV off.", "The crystal lies 34 meV per atom above another structure of this formula, one built by analogy with a form of FeCrO₃, in space group R-3.", "Spins are opposed in half of the Fe–V pairs at 2.86 Å and in none at 3.08 Å. The pairs that O bridges at over 140° are Fe–O–V at 3.53 Å (141°), all parallel.", "This is the lowest state found from 27 collinear starts. The list's distances and energies, per Fe or V atom, are from rougher runs with fewer k-points, on the structure relaxed from parallel spins. With the two compared states relaxed and with the full k-points, this state lies 19.6 meV per Fe or V atom below parallel spins. The list leaves out further states, from −8.8 up.", "The electrons with a U may settle in several states, and this is the lowest that a search found in this cell."]}}